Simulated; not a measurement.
{"formula": "GdSnGe", "space_group": "Cmcm", "property": "optical response and colour of a metal", "method": {"name": "r²SCAN", "program": "dft", "known_error": "In our tests on 21 metals, its reflectance near 633 nm missed the measured one by 4 percentage points in the median, but by 19 to 28 in copper, TiN and AuAl₂, and in an earlier test by 38 in VN."}, "notes": ["The spectrum is that of independent particles, without local fields or spin–orbit coupling. The free electrons' damping isn't calculated, but taken as 0.1 eV. The transitions between bands are smeared by 0.1 eV, and their lifetimes, which would smooth peaks and dips, are left out.", "A reflectance is a flat surface's at normal incidence, and the colour is that of its mirror reflection in daylight. They and ε are means over polarisations. The film is free-standing and has that mean ε, and the sunlight is AM1.5G. The sphere is far smaller than the wavelength, and a value for a range is a mean over photon energy.", "These are the figures of the magnetic order that is given, and can change much with that order. The plasma energy and colour can be far off if the moments are false. r²SCAN misplaces the f levels of Gd, so the transitions from or to them are unreliable.", "The lowest plasmon is taken as the first energy at which ε₁ rises through zero with an ε₂ under 2, or under 5 if that zero is sharp. The strongest peak of energy loss can lie far higher. Over 8 eV ε₁ often grazes zero, so the plasmon can be many eV wide, and another zero could have counted. Its energy hasn't been tested against measurement.", "The remaining notes are on the crystal's structure and ground state.", "r²SCAN can choose the wrong magnetic order in a metal."], "values": {"unscreened_plasma_energy_of_free_electrons_eV": 4.9, "least_unscreened_plasma_energy_over_polarisations_eV": 2.59, "polarisation_of_plasmon_and_onset": "along c", "lowest_plasmon_eV": 14.46, "interband_onset_eV": null, "reflectance_percent": {"450 nm": 47, "550 nm": 49, "633 nm": 54, "650 nm": 54}, "permittivity_at_633_nm": {"ε1": -1.0, "ε2": 16}, "interband_ε2": {"0.5 eV": 60, "0.75 eV": 34, "1 eV": 22, "1.25 eV": 20, "1.5 eV": 17, "2 eV": 16, "3 eV": 15, "5 eV": 9.9}, "plasmonic_quality_−ε1/ε2_at_633_nm": 0.06, "colour_CIELAB": {"L*": 76, "a*": 2, "b*": 3, "C*": 4}, "sunlight_absorbed_by_an_opaque_piece_percent": 42, "daylight_through_a_10_nm_film_percent": 29, "width_of_hyperbolic_range_eV": 0.0, "absorption_of_a_small_sphere_in_water_um2_per_um3": {"400 to 700 nm": 16, "700 to 1350 nm": 5.9}, "mean_interband_ε2_from_800_to_2500_nm": 28}, "structure": {"cell": {"a": 4.272, "b": 16.996, "c": 4.035}, "sites": [["Gd", "4c", 0, 0.0964, 0.25], ["Sn", "4c", 0, 0.7433, 0.25], ["Ge", "4c", 0, 0.4517, 0.25]], "relaxed_in": "r²SCAN", "starting_structure": "a calculated one from the Materials Project"}, "ground_state": {"method": "r²SCAN", "program": "dft", "energy_above_hull_meV_per_atom": 0, "magnetic_order": "antiferromagnetic"}, "notes_on_the_results": {"notes": ["The free electrons' plasma energy is 4.90 eV (5.1 along a, 2.6 along b and 6.3 along c). The plasmon is given for light polarised along c, where the crystal conducts best. That polarisation's ε₁ first rises through zero at 2.46 eV, but with an ε₂ of 13 that is too damped to count as a plasmon. The lowest zero that is sharp, or has little loss, is the plasmon at 14.46 eV.", "For light polarised along c, the ε₂ of the transitions between bands is already over 1 at 0.3 eV, the lowest energy that is looked at, so no onset is given. A clear window, in which it stays under 1 just above the plasmon, is looked for only where the plasmon lies under 5 eV.", "At 633 nm, by axis, ε is −3.1 + 16i along a, 6.8 + 18i along b and −6.7 + 15i along c. Depending on the polarisation, it reflects 54% along a, 47% along b and 60% along c, a contrast of 13 points.", "The absorption of a small sphere of it in water has no strong, clear peak between 0.5 and 5 eV, but rises to 54 μm² per μm³ by 5 eV. The sphere's plasmon needs ε₁ near −3.5 and a small ε₂.", "From 0.67 eV to 3.44 eV, ε₁ is negative for one polarisation and positive for another, and that is the widest of several such stretches. But to count as hyperbolic it has to be larger in size than ε₂ in both, and no such range is 0.05 eV wide. Within that stretch it comes nearest at 1.57 eV, where ε is −8.0 + 17i along a, 8.3 + 17i along b and −5.3 + 19i along c."]}, "run_times": {"this_property": ["r²SCAN single point with independent-particle optics (6 atoms, 576 k-points, 288-point k-mesh for the optics, 113 bands, k·p interpolation between the k-points, spin-polarised): 5.3 min on 4 vCPUs (Intel Xeon)."]}}